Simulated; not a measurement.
{"formula": "Hg2Ge2AsP3", "space_group": "C2", "property": "Seebeck coefficient against doping and temperature", "of": {"carriers": "electrons"}, "method": {"name": "Boltzmann equation at a constant relaxation time, on HSE06's bands with spin–orbit coupling, as our own script fitted them to its levels and r²SCAN's", "program": "The DFT code and BoltzTraP2 26.3.1", "known_error": "In our tests on five undoped semimetals at 300 K, it had the wrong sign in two, and missed the measured coefficients by 8 to 79 μV/K, while it gave another, Fe₂VAl, a false gap of about 1 eV. In later tests with the DFT code on ScAs and WSi₂, whose bands overlap by over 1 eV, it had the right signs, and missed their small coefficients by up to 7 μV/K. In our tests on 16 doped crystals with gaps under 1 eV in r²SCAN, it missed 66 measured coefficients by 20 μV/K in the median, and nine in ten by under 70."}, "notes": ["BoltzTraP2 interpolated the bands from 418 k-points that symmetry leaves distinct, and misses further points near the edges by about 4 meV.", "The undoped values hang on the gap, and the coefficient above all on the assumption that electrons and holes have the same relaxation time. At 300 and 600 K they hold only for a perfect crystal, since a real one's defects can outnumber so few carriers. At 300 K the coefficient can be tens of μV/K off, since the sums count no state over 18 kT from the Fermi level.", "Each mass is that of one parabolic band with as many electrons and the same conductivity or Seebeck coefficient. Those are of the electrons alone, and count the undoped crystal's own among them.", "The values without an axis are for grains of all orientations side by side. In so low a symmetry the axes are the conductivity's principal ones, which are found anew at each doping and temperature.", "While one sign of carrier conducts, the coefficient depends on how the relaxation time changes with energy, and not on its length. The second set of values has scattering in proportion to the density of states, which in doped crystals missed measurements by more, nearly always falling short, and sometimes had the wrong sign.", "Doping only moves the Fermi level in the static crystal's bands, which is crude at 10²¹ per cm³. Phonon drag and polarons are left out, and whether the crystal can be so doped or so heated isn't calculated.", "The remaining notes are on the crystal's structure and ground state.", "The ground state's two gaps alone don't show whether spin–orbit coupling has inverted the bands."], "caution": "Some of these results are doubtful; see the notes after them.", "values": {"net_doping_per_cm3": [1e+18, 1e+19, 1e+20, 1e+21], "seebeck_coefficient_microvolt_per_K": {"300 K": [-122, -38, null, null], "600 K": [-204, -77, null, null], "900 K": [-238, -116, null, null]}, "seebeck_coefficient_with_scattering_by_density_of_states_microvolt_per_K": {"300 K": [-73, -6, null, null], "600 K": [-138, -19, null, null], "900 K": [-179, -39, null, null]}, "seebeck_coefficient_by_axis_microvolt_per_K": {"best conducting": {"300 K": [-120, -37, null, null], "600 K": [-201, -74, null, null], "900 K": [-233, -113, null, null]}, "second": {"300 K": [-123, -39, null, null], "600 K": [-205, -78, null, null], "900 K": [-240, -117, null, null]}, "third": {"300 K": [-125, -39, null, null], "600 K": [-207, -78, null, null], "900 K": [-243, -118, null, null]}}, "conductivity_over_relaxation_time_1e18_per_ohm_m_s": {"300 K": [0.52, 3.4, null, null], "600 K": [0.46, 3.3, null, null], "900 K": [0.44, 3.0, null, null]}, "conductivity_over_relaxation_time_by_axis_1e18_per_ohm_m_s": {"best conducting": {"300 K": [0.62, 3.9, null, null], "600 K": [0.54, 3.7, null, null], "900 K": [0.52, 3.4, null, null]}, "second": {"300 K": [0.49, 3.3, null, null], "600 K": [0.43, 3.1, null, null], "900 K": [0.42, 2.9, null, null]}, "third": {"300 K": [0.45, 3.1, null, null], "600 K": [0.4, 2.9, null, null], "900 K": [0.39, 2.7, null, null]}}, "undoped_seebeck_coefficient_microvolt_per_K": {"300 K": -523, "600 K": -295, "900 K": -197}, "undoped_seebeck_coefficient_with_scattering_by_density_of_states_microvolt_per_K": {"300 K": -817, "600 K": -409, "900 K": -262}, "undoped_seebeck_coefficient_by_axis_microvolt_per_K": {"best conducting": {"300 K": -355, "600 K": -260, "900 K": -185}, "second": {"300 K": -651, "600 K": -308, "900 K": -198}, "third": {"300 K": -679, "600 K": -331, "900 K": -211}}, "undoped_conductivity_over_relaxation_time_1e18_per_ohm_m_s": {"300 K": 5e-05, "600 K": 0.019, "900 K": 0.18}, "undoped_conductivity_over_relaxation_time_by_axis_1e18_per_ohm_m_s": {"best conducting": {"300 K": 6.8e-05, "600 K": 0.023, "900 K": 0.21}, "second": {"300 K": 4.3e-05, "600 K": 0.017, "900 K": 0.17}, "third": {"300 K": 3.8e-05, "600 K": 0.015, "900 K": 0.15}}, "undoped_carriers_of_each_sign_per_cm3": {"300 K": 70000000000000.0, "600 K": 3.2e+16, "900 K": 3.8e+17}, "fermi_level_above_the_conduction_band_bottom_eV": {"300 K": [0.07, 0.28, null, null], "600 K": [0.03, 0.26, null, null], "900 K": [-0.02, 0.23, null, null]}, "conductivity_mass_in_electron_masses": {"300 K": [0.054, 0.083, null, null], "600 K": [0.062, 0.087, null, null], "900 K": [0.072, 0.093, null, null]}, "seebeck_mass_in_electron_masses": {"300 K": [0.046, 0.059, null, null], "600 K": [0.05, 0.062, null, null], "900 K": [0.055, 0.067, null, null]}, "highest_power_factor_over_relaxation_time_1e10_W_per_m_K2_s": {"300 K": 0.78, "600 K": 2.1, "900 K": 5.3}, "doping_at_that_power_factor_per_cm3": {"300 K": 8e+17, "600 K": 3e+18, "900 K": 4e+19}, "seebeck_coefficient_at_that_power_factor_microvolt_per_K": {"300 K": -136, "600 K": -133, "900 K": -78}, "with_a_coefficient_of_at_least_100_microvolt_per_K": {"highest_power_factor_over_relaxation_time_1e10_W_per_m_K2_s": {"900 K": 4.1}, "doping_at_that_power_factor_per_cm3": {"900 K": 1e+19}, "seebeck_coefficient_at_that_power_factor_microvolt_per_K": {"900 K": -100}}, "gap_of_these_bands_eV": 0.49}, "structure": {"cell": {"a": 12.421, "b": 5.773, "c": 5.803, "beta": 117.37}, "sites": [["Hg", "4c", 0.1303, 0, 0.8684], ["Ge", "4c", 0.1263, 0.4854, 0.38], ["As", "2a", 0, 0.7164, 0], ["P", "2b", 0, 0.2701, 0.5], ["P", "4c", 0.2494, 0.2365, 0.282]], "relaxed_in": "r²SCAN", "starting_structure": "a calculated one from the Open Quantum Materials Database"}, "ground_state": {"method": "r²SCAN", "program": "dft", "energy_above_hull_meV_per_atom": 22, "magnetic_order": "none"}, "notes_on_the_results": {"notes": ["The bands are r²SCAN's, corrected by a fit to HSE06's own levels at 41 k-points. Near the edges the fit misses a point that is left out of it by about 6 meV, on average.", "The bands have a gap of 0.49 eV, against a gap of 0.08 eV in r²SCAN with spin–orbit coupling. HSE06 was made self-consistent on a thin k-mesh, which can widen a narrow gap by about 0.05 eV.", "Within 0.3 eV of their bottom, the conduction bands have minima at Γ (one valley).", "The undoped crystal's own electrons and holes change the coefficient by 10 μV/K or more up to 10¹⁸ per cm³ at 900 K, and the second set's often at heavier doping and lower temperature too. Those values hang on the gap, and on giving electrons and holes the same relaxation time.", "A null Seebeck coefficient at one doping is where the Fermi level would lie over 0.5 eV beyond the gap, which wasn't calculated.", "The highest power factor is sought among the dopings of 10¹⁷ to 10²¹ per cm³ that give the coefficient the carriers' own sign, and leave the Fermi level within 0.5 eV of the gap. At 900 K it is still rising at one of those limits. At 900 K its coefficient is under 100 μV/K in size, so the carriers' own conduction of heat would leave a poor thermoelectric.", "The remaining notes are on the crystal's structure and ground state.", "In r²SCAN, a gap as narrow as this crystal's is often half the real one, or less."]}, "run_times": {"this_property": ["r²SCAN+SOC single point with band energies, 5 runs (8 atoms, 288 k-points): from 19 s (bands at 10 k-points) to 54 s (bands at 90 k-points) on 16 vCPUs (AMD EPYC), summing to 3.0 min.", "r²SCAN+SOC single point with band energies, 2 runs (8 atoms, 288 k-points): 25 s (bands at 4 k-points) and 43 s (bands at 106 k-points) on 16 vCPUs (AMD EPYC).", "Gaussian-process model of a hybrid's correction to the bands, 3 runs: 2 s each on 4 vCPUs (Intel Xeon), summing to 6 s.", "HSE06+SOC single point with band energies, 2 runs (8 atoms, 3×3×3 k-mesh, light settings): 97 s (bands at 13 k-points) and 2.0 min (bands at 18 k-points) on 16 vCPUs (AMD EPYC).", "BoltzTraP2, band interpolation and Boltzmann transport (8 atoms, 10 bands, 418 irreducible k-points): 19 s on 4 vCPUs (Intel Xeon).", "BoltzTraP2, band interpolation and search for valleys (8 atoms, 10 bands, 418 irreducible k-points): 20 s on 4 vCPUs (Intel Xeon).", "Together these used 2.1 vCPU-hours."]}}